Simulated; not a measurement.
{"formula": "WIrPt", "space_group": "Imm2", "property": "optical response and colour of a metal", "method": {"name": "r²SCAN", "program": "dft", "known_error": "In our tests on 21 metals, its reflectance near 633 nm missed the measured one by 4 percentage points in the median, but by 19 to 28 in copper, TiN and AuAl₂, and in an earlier test by 38 in VN."}, "notes": ["The spectrum is that of independent particles, without local fields or spin–orbit coupling. The free electrons' damping isn't calculated, but taken as 0.1 eV. The transitions between bands are smeared by 0.1 eV, and their lifetimes, which would smooth peaks and dips, are left out.", "A reflectance is a flat surface's at normal incidence, and the colour is that of its mirror reflection in daylight. They and ε are means over polarisations. The film is free-standing and has that mean ε, and the sunlight is AM1.5G. The sphere is far smaller than the wavelength, and a value for a range is a mean over photon energy. The dip is the lowest clear local minimum from 390 to 750 nm, and its place is only rough.", "The lowest plasmon is taken as the first energy at which ε₁ rises through zero with an ε₂ under 2, or under 5 if that zero is sharp."], "structure": {"cell": {"a": 2.757, "b": 3.887, "c": 8.366}, "sites": [["W", "2a", 0, 0, 0], ["Ir", "2a", 0, 0, 0.3443], ["Pt", "2a", 0, 0, 0.6704]], "relaxed_in": "r²SCAN", "starting_structure": "a calculated one from the Alexandria database"}, "values": {"unscreened_plasma_energy_of_free_electrons_eV": 6.36, "least_unscreened_plasma_energy_over_polarisations_eV": 3.89, "polarisation_of_plasmon_and_onset": "along a", "lowest_plasmon_eV": null, "interband_onset_eV": null, "reflectance_percent": {"450 nm": 61, "550 nm": 59, "633 nm": 58, "650 nm": 58}, "permittivity_at_633_nm": {"ε1": 12, "ε2": 33}, "dip_in_reflectance": {"wavelength_nm": 650, "reflectance_percent": 58}, "interband_ε2": {"0.5 eV": 23, "0.75 eV": 32, "1 eV": 29, "1.25 eV": 32, "1.5 eV": 37, "2 eV": 33, "3 eV": 34, "5 eV": 11}, "colour_CIELAB": {"L*": 81, "a*": -1, "b*": -2, "C*": 2}, "sunlight_absorbed_by_an_opaque_piece_percent": 37, "daylight_through_a_10_nm_film_percent": 12, "width_of_hyperbolic_range_eV": 0.0, "absorption_of_a_small_sphere_in_water_um2_per_um3": {"400 to 700 nm": 7.3, "700 to 1350 nm": 3.4}, "mean_interband_ε2_from_800_to_2500_nm": 31}, "ground_state": {"method": "r²SCAN", "program": "dft", "energy_above_hull_meV_per_atom": 62, "magnetic_order": "none"}, "notes_on_the_results": {"notes": ["The free electrons' plasma energy is 6.36 eV (8.6 along a, 5.7 along b and 3.9 along c). The plasmon is given for light polarised along a, where the crystal conducts best. That polarisation's ε₁ first rises through zero at 1.79 eV, but with an ε₂ of 24 that is too damped to count as a plasmon. That polarisation has no plasmon up to 24 eV.", "Up to 8 eV, the mean ε₂ of the transitions between bands has local peaks of 38 at 1.4 eV and 35 at 2.3 eV. For light polarised along a, the ε₂ of the transitions between bands is already over 1 at 0.3 eV, the lowest energy that is looked at, so no onset is given.", "At 633 nm, depending on the polarisation, it reflects 57% along a, 56% along b and 61% along c, a contrast of 5 points.", "The absorption of a small sphere of it in water has no strong, clear peak between 0.5 and 5 eV, but rises to 44 μm² per μm³ by 5 eV. The sphere's plasmon needs ε₁ near −3.5 and a small ε₂.", "From 0.45 eV to 1.79 eV, ε₁ is negative for one polarisation and positive for another, and that is the widest of several such stretches. But to count as hyperbolic it has to be larger in size than ε₂ in both, and no such range is 0.05 eV wide. Within that stretch it comes nearest at 1.21 eV, where ε is −23 + 28i along a, 22 + 41i along b and 26 + 32i along c."]}, "run_times": {"this_property": ["r²SCAN single point with independent-particle optics (3 atoms, 1,296 k-points, 56 bands, k·p interpolation between the k-points): 47 s on 4 vCPUs (AMD EPYC)."]}}